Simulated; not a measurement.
{"formula": "PtHg", "space_group": "P4/mmm", "property": "sound speeds, the Debye temperature, and rough estimates of the thermal conductivity", "method": {"name": "Christoffel's equation for sound, starting from the crystal as relaxed in revPBE", "program": "dft", "run_in": "revPBE", "by_quantity": ["Debye temperature, longitudinal speed of sound, transverse speed of sound: revPBE, from the elastic constants"], "in_general": "The elastic constants, from strained cells in the ground state's own method, give the speeds and the Debye temperature. Cahill's model gives the conductivity of a glass, and Slack's formula a rough one for the crystal, with no scattering calculated and the anharmonicity guessed from Poisson's ratio. In our test on 51 measured crystals, with r²SCAN's elastic constants, Slack's was typically off by a factor of 2.6, either way. The ground state's own program gives the stresses. Our own scripts fit the elastic constants to them, and apply the published formulas."}, "structure": {"cell": {"a": 3.05, "c": 3.958}, "sites": [["Pt", "1a", 0, 0, 0], ["Hg", "1d", 0.5, 0.5, 0.5]], "relaxed_in": "revPBE", "starting_structure": "a measured one from the Crystallography Open Database"}, "values": {"longitudinal_sound_speed_of_a_polycrystal_in_km/s": 3.15, "shear_sound_speed_of_a_polycrystal_in_km/s": 1.34, "Debye_mean_of_the_sound_speeds_in_km/s": 1.51, "highest_sound_speed_in_any_direction_in_km/s": 3.27, "lowest_sound_speed_in_any_direction_in_km/s": 1.12, "acoustic_impedance_of_a_polycrystal_in_MRayl": 56.2, "Debye_temperature_from_the_elastic_constants_in_K": 170, "least_lattice_thermal_conductivity_at_300_K_by_Cahill's_model_in_W/(m_K)": 0.45, "lattice_thermal_conductivity_at_300_K_by_Slack's_formula_in_W/(m_K)": null}, "notes_on_the_results": {"notes": ["Sound, from the elastic constants by the DFT code's revPBE: in a polycrystal 3.15 km/s lengthwise and 1.34 in shear, from a bulk modulus of 134 GPa, a shear modulus of 32.2 GPa and a density of 17.85 g/cm³. Its acoustic impedance is 56.2 MRayl.", "The three waves' speeds in km/s are 3.27, 1.38 and 1.12 along a; 3.10, 1.38 and 1.38 along c. Over all directions they range from 1.12 to 3.27.", "Debye temperature: 170 K, from a mean speed of 1.51 km/s, which is over the single crystal's directions and weights the slowest waves most.", "Cahill's model gives 0.45 W/(m K) at 300 K for the conductivity that its lattice would have as a glass, which is roughly the least that it could have.", "In revPBE it is a metal, whose electrons carry and scatter heat, so Slack's estimate is left out."]}, "run_times": {"this_calculation": ["revPBE relaxation in a fixed cell for the elastic constants, 4 runs (2 atoms, 15,309 k-points, 1 step): 4 to 11 s each on 16 vCPUs (AMD EPYC), summing to 27 s."]}}